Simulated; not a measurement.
{"formula": "ScPd5P", "space_group": "P4/mmm", "property": "optical response and colour of a metal", "method": {"name": "r²SCAN", "program": "dft", "known_error": "In our tests on 21 metals, its reflectance near 633 nm missed the measured one by 4 percentage points in the median, but by 19 to 28 in copper, TiN and AuAl₂, and in an earlier test by 38 in VN."}, "notes": ["The spectrum is that of independent particles, without local fields or spin–orbit coupling. The free electrons' damping isn't calculated, but taken as 0.1 eV. The transitions between bands are smeared by 0.1 eV, and their lifetimes, which would smooth peaks and dips, are left out.", "A reflectance is a flat surface's at normal incidence, and the colour is that of its mirror reflection in daylight. They and ε are means over polarisations. The film is free-standing and has that mean ε, and the sunlight is AM1.5G. The sphere is far smaller than the wavelength, and a value for a range is a mean over photon energy.", "The lowest plasmon is taken as the first energy at which ε₁ rises through zero with an ε₂ under 2, or under 5 if that zero is sharp."], "values": {"unscreened_plasma_energy_of_free_electrons_eV": 3.2, "least_unscreened_plasma_energy_over_polarisations_eV": 3.05, "polarisation_of_plasmon_and_onset": "along c", "lowest_plasmon_eV": null, "interband_onset_eV": null, "reflectance_percent": {"450 nm": 53, "550 nm": 63, "633 nm": 61, "650 nm": 60}, "permittivity_at_633_nm": {"ε1": 2.7, "ε2": 33}, "interband_ε2": {"0.5 eV": 11, "0.75 eV": 15, "1 eV": 18, "1.25 eV": 29, "1.5 eV": 40, "2 eV": 33, "3 eV": 13, "5 eV": 9.8}, "colour_CIELAB": {"L*": 83, "a*": -5, "b*": 7, "C*": 8}, "sunlight_absorbed_by_an_opaque_piece_percent": 43, "daylight_through_a_10_nm_film_percent": 16, "width_of_hyperbolic_range_eV": 0.0, "absorption_of_a_small_sphere_in_water_um2_per_um3": {"400 to 700 nm": 14, "700 to 1350 nm": 2.6}, "mean_interband_ε2_from_800_to_2500_nm": 23}, "structure": {"cell": {"a": 3.949, "c": 6.888}, "sites": [["Sc", "1a", 0, 0, 0], ["Pd", "1c", 0.5, 0.5, 0], ["Pd", "4i", 0, 0.5, 0.2944], ["P", "1d", 0.5, 0.5, 0.5]], "relaxed_in": "r²SCAN", "starting_structure": "a calculated one from the Alexandria database"}, "ground_state": {"method": "r²SCAN", "program": "dft", "energy_above_hull_meV_per_atom": 0, "magnetic_order": "none"}, "notes_on_the_results": {"notes": ["The free electrons' plasma energy is 3.20 eV (3.1 across c and 3.5 along c). The plasmon is given for light polarised along c, where the crystal conducts best. That polarisation's ε₁ first rises through zero at 0.60 eV, but with an ε₂ of 15 that is too damped to count as a plasmon. That polarisation has no plasmon up to 24 eV.", "Up to 8 eV, the mean ε₂ of the transitions between bands has local peaks of 40 at 1.6 eV and 13 at 4.0 eV. For light polarised along c, the ε₂ of the transitions between bands is already over 1 at 0.3 eV, the lowest energy that is looked at, so no onset is given.", "At 633 nm, by axis, ε is −0.89 + 35i across c and 9.8 + 30i along c. Depending on the polarisation, it reflects 63% across c and 56% along c, a contrast of 7 points.", "The absorption of a small sphere of it in water has no strong, clear peak between 0.5 and 5 eV, but rises to 51 μm² per μm³ by 5 eV. The sphere's plasmon needs ε₁ near −3.5 and a small ε₂.", "From 3.40 eV to 4.10 eV, ε₁ is negative for one polarisation and positive for another, and that is the widest of several such stretches. But to count as hyperbolic it has to be larger in size than ε₂ in both, and no such range is 0.05 eV wide. Within that stretch it comes nearest at 3.84 eV, where ε is 2.9 + 12i across c and −2.5 + 11i along c."]}, "run_times": {"this_property": ["r²SCAN single point with independent-particle optics (7 atoms, 576 k-points, 64 empty bands): 7.6 min on 4 vCPUs (AMD EPYC)."]}}